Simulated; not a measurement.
{"formula": "Zn3MnSe4", "space_group": "P-43m", "property": "band gap and magnetic moments under pressure", "method": {"name": "r²SCAN, from cells of slightly less and more volume with the shape and atoms relaxed, at 0 K", "program": "dft", "known_error": "In our tests of r²SCAN on nine mostly stiff crystals without moments, the gap's dE/d ln V was on average 1.0 eV from the measured one and its dE/dP 7 meV per GPa, though a soft crystal's error per GPa can be many times that, and those tests say nothing of a magnet's slopes."}, "notes": ["The remaining notes are on the crystal's structure and ground state.", "r²SCAN can choose the wrong magnetic order, or give one to a crystal that really has none."], "caution": "The crystal's structure or ground state is in some doubt; see the notes after the results.", "structure": {"cell": {"a": 5.719}, "sites": [["Zn", "3c", 0, 0.5, 0.5], ["Mn", "1a", 0, 0, 0], ["Se", "4e", 0.2545, 0.2545, 0.2545]], "relaxed_in": "r²SCAN", "starting_structure": "a calculated one, made by putting other elements into a structure from the Materials Project or the Crystallography Open Database and relaxing it with the learned potential PET-OMat"}, "values": {"gap_slope_with_pressure_meV_per_GPa": 51.7, "gap_slope_with_log_volume_eV": -3.18, "least_direct_gap_slope_with_log_volume_eV": -3.23, "log_moment_slope_with_log_volume": 0.06, "hydrostatic_bulk_modulus_GPa": 61.6}, "ground_state": {"method": "r²SCAN", "program": "dft", "energy_above_hull_meV_per_atom": 13, "band_gap_eV": 1.76, "magnetic_order": "antiferromagnetic"}, "notes_on_the_results": {"notes": ["With 2% less and more volume (steps of 0.02 in ln V), and the shape and atoms relaxed, in the same magnetic order, the pressure changes by +1.29 and −1.18 GPa, which is a bulk modulus of 61.6 GPa.", "The r²SCAN gap changes by +64 meV when squeezed and by −63 meV when stretched, so dE/d ln V is −3.18 eV and dE/dP is 51.7 meV per GPa.", "The least direct gap changes by +65 meV when squeezed and by −64 meV when stretched, so its dE/d ln V is −3.23 eV and its dE/dP is 52.5 meV per GPa.", "The integral of the spin density's size, which is 0.62 μB per atom, changes by −0.13% when squeezed and by +0.13% when stretched, so d ln m/d ln V is 0.06.", "The remaining notes are on the crystal's structure and ground state.", "Without a U, the gap in r²SCAN of a compound with moments on an open d shell can be several times too narrow."]}, "run_times": {"this_property": ["r²SCAN relaxation in a fixed cell, 5 runs (16 atoms, 175 k-points, spin-polarised): from 16 s (1 step) to 35 s (2 steps) on 16 vCPUs (Intel Xeon), summing to 2.1 min.", "r²SCAN single point with band energies, 3 runs (16 atoms, 175 k-points, bands at 22 k-points, spin-polarised): 24 to 26 s each on 16 vCPUs (Intel Xeon), summing to 74 s.", "Together these used 54 vCPU-minutes."]}}